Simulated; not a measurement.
{"material": "amorphous SiO₂/largely crystalline HfO₂ with an oxide layer of 75% Dy and 25% Ti", "family": "dipole layers between amorphous silica and largely crystalline hafnia", "design": {"dopant": "Dy", "codopant": "Ti", "share": 25}, "added_cations_1e14_per_cm2": {"Dy": 5.44, "Ti": 1.81}, "method": "Learned potentials made this structure. NEP89 quenched the two films, and PET-MAD relaxed them, and then, with every mass set to 25 u, melted the middle of the stack at 5000 K, held it at 3200 K for 4.5 ps, cooled it to 1400 K in 9 ps and then to 100 K, and relaxed it. r²SCAN in our DFT code at 500 eV (PAW, Γ point, dipole correction) then relaxed it for up to 12 steps, towards 0.12 eV/Å. Atoms tagged 0 stayed where the potentials put them, and those tagged 2 moved as one body. The undoped stacks' and crystalline oxides' values were calculated beforehand in our DFT code, with the same PAW files. A threshold shift is the vacuum step of a blank, which is the same stack with a layer of HfO₂, less this stack's. The learned potential is poor for open 4f shells, so it melted Y in place of Dy, and only the DFT relaxation tells the two apart. There Dy is trivalent, with its 4f electrons held in the core, so their levels are left out of the gap.", "check_against_measurements": "This method missed its check: for six elements, differences between mean shifts were 0.32 V off, where 0.25 was allowed and predicting no change gives 0.44. That supports a large change's direction, and not its size. The other quantities are unchecked. Measured with Dy alone, in other stacks: about −0.25 V from a 1 nm cap, of which an unknown share reached the interface (Van Elshocht et al., Journal of Vacuum Science and Technology B 27, 209, 2009). Measured with Ti alone, in other stacks: about +0.25 V for 1 nm of its oxide (Maeng et al., Applied Physics Letters 96, 082905, 2010).", "limits": "There is no silicon channel, gate metal or fixed charge, and the layer was put at the interface by hand. The potentials have no explicit long-range electrostatics. PET-MAD's energies favour large dipoles more than r²SCAN's do, so it probably exaggerates differences between layers. The slab's free faces can set its gap. The melt's height is fixed by an assumed volume for each oxide, which the added thickness mostly repeats.", "note": "This is one small glass. Its step scatters from glass to glass by 0.6 to 1.2 V, depending on the layer, so only the mean of many is a prediction. A state's shares are as our DFT code divides it among the atoms, and another division would give other shares.", "caution": "Some of these results are doubtful; see the notes after them.", "zero_of_the_shifts": "The blank only adds HfO₂ to HfO₂, which should shift nothing, yet its vacuum step lies 0.26 ± 0.05 V from that of the stack with no layer, for an unknown cause. So the zero of these shifts is unsure by about that much, and those from the blank were mostly more negative than the measured ones. This layer's mean shift is negative from the blank and positive from the stack with no layer, so the calculation doesn't show which way it moves a threshold.", "threshold_shift_of_all_cells_V": {"mean": -0.188, "standard_error": 0.069, "cells": 127, "mean_from_the_stack_with_no_layer": 0.077}, "r2SCAN": {"vacuum_step_hafnia_less_silica_eV": -1.482, "slab_gap_eV": 3.584, "highest_filled_state_shares": {"Si": 0.0, "O": 0.95, "Hf": 0.05, "Dy": 0.0, "Ti": 0.0}, "lowest_empty_state_shares": {"Si": 0.0, "O": 0.22, "Hf": 0.03, "Dy": 0.01, "Ti": 0.73}, "threshold_shift_V": 0.003, "largest_force_left_eV_per_angstrom": 0.097, "dopants": {"Dy": {"effective_coordination_number": 5.57, "oxygen_bond_angstrom": 2.281, "share_of_its_oxygens_on_Si": 0.58, "share_of_its_oxygens_on_Hf": 0.42}, "Ti": {"effective_coordination_number": 4.82, "oxygen_bond_angstrom": 1.921, "share_of_its_oxygens_on_Si": 0.45, "share_of_its_oxygens_on_Hf": 0.45}}, "Si_O_Si_bridges": 39, "oxygens_on_one_Si": 18, "O_O_bonds": 0}, "structure_from_the_learned_potentials": {"cell_angstrom": [10.5, 10.5, 29.0], "elements": "Si O Si O O O O O O Si O O Si O O O Si O O O Si O O O Si O O O O O Si O Si Si Si Si Si Si O O O O O Si Si O O O Si O O Si O Si Si O O Si O Si O O O O Si O O O O O Si O O Hf O O O O O O O O Hf Hf O Hf O O Hf O O O O O O O O O Hf Hf Hf Hf Hf Hf Hf O Hf O O O O O Hf Hf Hf Hf O O O Hf O O O Hf O O O Hf O O O O O Hf Hf O O O O Hf O Hf O O O Dy O O Dy O Dy O O O Ti O Dy O Dy O O O O Dy Ti", "tags": "001010011000010001111111000001010000111000110110110101100110010001101110211221221112112121212112221212111221111211212211222211222212122112121221111111111111111111111", "positions_angstrom": [[4.132, 8.754, 5.845], [2.688, 8.373, 5.144], [10.177, 8.951, 14.697], [7.721, 10.191, 6.207], [1.761, 8.338, 11.536], [3.812, 10.216, 6.453], [1.936, 1.716, 5.964], [4.833, 1.684, 10.0], [5.11, 0.913, 15.625], [5.612, 3.394, 6.557], [0.353, 2.418, 8.054], [10.269, 0.332, 6.56], [8.254, 7.881, 8.381], [9.549, 2.869, 10.251], [8.756, 3.938, 7.816], [3.432, 5.638, 8.264], [9.342, 2.672, 8.647], [2.584, 2.63, 10.801], [3.599, 9.713, 14.567], [5.311, 4.342, 10.542], [3.145, 9.002, 10.903], [8.211, 4.044, 12.328], [8.431, 1.377, 12.261], [1.429, 6.311, 9.945], [0.407, 1.832, 6.515], [3.043, 1.366, 8.233], [9.001, 9.326, 8.364], [4.945, 4.82, 6.134], [0.233, 7.231, 5.465], [9.842, 6.989, 11.491], [9.237, 6.753, 5.904], [3.463, 7.97, 9.668], [8.638, 3.799, 6.189], [2.546, 6.866, 8.889], [3.883, 5.871, 6.709], [1.753, 7.31, 5.991], [0.992, 6.929, 11.382], [8.354, 2.747, 11.363], [2.744, 0.0, 10.389], [9.83, 2.774, 5.688], [2.514, 5.866, 5.813], [5.71, 3.415, 8.162], [7.006, 9.943, 13.592], [3.053, 3.165, 12.301], [7.04, 8.724, 5.987], [5.288, 1.415, 20.049], [10.345, 8.929, 16.267], [8.46, 1.379, 8.169], [5.708, 3.038, 9.731], [9.542, 10.283, 14.011], [4.424, 7.41, 6.733], [8.364, 7.687, 11.374], [5.634, 8.903, 5.183], [6.454, 5.034, 15.264], [8.404, 10.384, 12.857], [9.16, 6.843, 7.526], [8.917, 5.226, 5.476], [3.236, 1.44, 9.844], [7.879, 7.42, 9.863], [3.354, 1.25, 6.665], [6.888, 8.104, 7.509], [0.652, 5.148, 15.123], [7.098, 3.296, 5.892], [4.581, 2.198, 6.153], [8.854, 0.055, 7.319], [4.185, 2.17, 12.866], [7.115, 2.545, 10.356], [1.863, 7.658, 7.61], [7.374, 6.897, 12.408], [5.774, 5.242, 16.743], [2.553, 8.491, 14.69], [8.114, 7.74, 5.241], [9.16, 1.472, 23.802], [6.698, 1.427, 18.65], [7.976, 3.147, 18.278], [6.35, 1.469, 23.852], [9.16, 4.974, 23.8], [7.992, 8.514, 20.118], [1.42, 3.22, 22.041], [3.916, 8.47, 23.803], [5.243, 8.241, 19.525], [0.011, 4.996, 19.63], [1.037, 8.719, 17.859], [10.455, 10.219, 23.429], [8.019, 1.437, 20.196], [4.093, 3.246, 19.711], [3.911, 1.477, 23.798], [5.282, 5.076, 19.672], [7.788, 1.471, 22.329], [3.245, 6.386, 17.879], [3.952, 6.72, 21.843], [2.792, 1.484, 20.107], [9.166, 8.472, 23.803], [5.299, 10.341, 18.021], [5.992, 3.665, 14.607], [3.908, 4.974, 23.804], [6.35, 4.97, 23.854], [3.945, 3.227, 21.843], [6.862, 4.824, 18.53], [5.205, 6.721, 23.429], [6.785, 8.543, 18.334], [2.539, 4.972, 22.327], [9.527, 3.246, 19.677], [9.457, 6.743, 19.611], [3.844, 6.658, 19.788], [6.671, 3.221, 22.04], [10.457, 6.721, 23.425], [2.721, 10.099, 18.25], [8.568, 9.268, 11.673], [3.103, 7.017, 14.36], [0.002, 8.56, 19.693], [9.197, 3.22, 21.846], [4.187, 6.656, 16.137], [1.524, 1.548, 18.437], [7.787, 4.971, 22.329], [4.071, 10.118, 19.737], [9.2, 10.219, 21.845], [1.101, 4.971, 23.85], [0.288, 6.836, 17.942], [9.401, 10.305, 19.715], [1.1, 1.47, 23.856], [6.357, 8.472, 23.855], [6.674, 10.22, 22.037], [5.2, 3.221, 23.427], [8.044, 4.968, 20.185], [7.896, 10.258, 18.196], [6.676, 6.722, 22.042], [5.208, 10.219, 23.427], [1.424, 10.221, 22.041], [3.95, 10.218, 21.846], [2.684, 8.435, 16.357], [9.2, 6.722, 21.843], [2.874, 3.267, 18.113], [2.543, 8.472, 22.329], [2.536, 1.471, 22.33], [0.094, 1.541, 20.04], [2.812, 4.938, 20.233], [1.426, 6.723, 22.035], [1.815, 3.321, 13.388], [10.451, 3.22, 23.429], [0.188, 0.04, 18.108], [7.792, 8.471, 22.33], [1.107, 8.469, 23.852], [7.79, 6.699, 18.23], [7.952, 5.555, 15.136], [4.289, 2.936, 16.14], [1.147, 8.796, 14.044], [5.485, 3.005, 18.057], [9.549, 5.55, 13.581], [5.8, 8.024, 16.466], [7.07, 7.853, 14.508], [1.147, 5.946, 12.656], [0.244, 3.026, 17.943], [2.807, 8.404, 20.206], [2.142, 5.042, 14.061], [3.246, 4.829, 15.646], [4.968, 0.288, 13.275], [4.33, 9.179, 11.957], [5.863, 4.901, 12.44], [9.233, 7.715, 14.237], [3.638, 4.692, 12.589], [2.716, 1.292, 16.471], [5.582, 6.206, 14.44], [1.296, 4.923, 17.582], [3.856, 10.407, 16.456]]}, "structure_after_r2SCAN": {"cell_angstrom": [10.5, 10.5, 29.0], "elements": "Si O Si O O O O O O Si O O Si O O O Si O O O Si O O O Si O O O O O Si O Si Si Si Si Si Si O O O O O Si Si O O O Si O O Si O Si Si O O Si O Si O O O O Si O O O O O Si O O Hf O O O O O O O O Hf Hf O Hf O O Hf O O O O O O O O O Hf Hf Hf Hf Hf Hf Hf O Hf O O O O O Hf Hf Hf Hf O O O Hf O O O Hf O O O Hf O O O O O Hf Hf O O O O Hf O Hf O O O Dy O O Dy O Dy O O O Ti O Dy O Dy O O O O Dy Ti", "tags": "001010011000010001111111000001010000111000110110110101100110010001101110211221221112112121212112221212111221111211212211222211222212122112121221111111111111111111111", "positions_angstrom": [[4.132, 8.754, 5.845], [2.688, 8.373, 5.144], [10.213, 8.86, 14.618], [7.721, 10.191, 6.207], [1.694, 8.308, 11.478], [3.812, 10.216, 6.453], [1.936, 1.716, 5.964], [4.829, 1.624, 9.984], [5.164, 0.814, 15.56], [5.612, 3.394, 6.557], [0.353, 2.418, 8.054], [10.269, 0.332, 6.56], [8.254, 7.881, 8.381], [9.528, 2.834, 10.252], [8.756, 3.938, 7.816], [3.432, 5.638, 8.264], [9.342, 2.672, 8.647], [2.579, 2.59, 10.778], [3.687, 9.573, 14.517], [5.209, 4.284, 10.518], [3.087, 8.981, 10.884], [8.202, 3.982, 12.328], [8.402, 1.304, 12.234], [1.424, 6.269, 9.912], [0.407, 1.832, 6.515], [3.043, 1.366, 8.233], [9.001, 9.326, 8.364], [4.945, 4.82, 6.134], [0.233, 7.231, 5.465], [9.818, 6.895, 11.444], [9.237, 6.753, 5.904], [3.459, 7.954, 9.671], [8.638, 3.799, 6.189], [2.546, 6.866, 8.889], [3.883, 5.871, 6.709], [1.753, 7.31, 5.991], [0.964, 6.875, 11.34], [8.336, 2.689, 11.359], [2.697, -0.026, 10.362], [9.83, 2.774, 5.688], [2.514, 5.866, 5.813], [5.71, 3.415, 8.162], [7.027, 9.841, 13.554], [3.046, 3.094, 12.28], [7.04, 8.724, 5.987], [5.298, 1.241, 19.92], [10.382, 8.754, 16.183], [8.46, 1.379, 8.169], [5.672, 2.999, 9.716], [9.561, 10.21, 13.978], [4.424, 7.41, 6.733], [8.359, 7.624, 11.35], [5.634, 8.903, 5.183], [6.443, 4.943, 15.177], [8.418, 10.308, 12.831], [9.16, 6.843, 7.526], [8.917, 5.226, 5.476], [3.226, 1.404, 9.834], [7.855, 7.395, 9.844], [3.354, 1.25, 6.665], [6.888, 8.104, 7.509], [0.623, 5.043, 15.063], [7.098, 3.296, 5.892], [4.581, 2.198, 6.153], [8.854, 0.055, 7.319], [4.15, 2.079, 12.86], [7.075, 2.539, 10.379], [1.863, 7.658, 7.61], [7.364, 6.834, 12.374], [5.745, 5.097, 16.649], [2.586, 8.393, 14.602], [8.114, 7.74, 5.241], [9.159, 1.281, 23.672], [6.698, 1.253, 18.517], [7.977, 2.971, 18.134], [6.35, 1.278, 23.722], [9.16, 4.783, 23.669], [7.991, 8.328, 20.0], [1.42, 3.029, 21.91], [3.916, 8.279, 23.673], [5.236, 8.064, 19.424], [0.006, 4.815, 19.49], [1.067, 8.54, 17.779], [10.454, 10.028, 23.298], [8.019, 1.261, 20.058], [4.088, 3.083, 19.584], [3.91, 1.286, 23.668], [5.282, 4.912, 19.543], [7.788, 1.28, 22.199], [3.22, 6.246, 17.774], [3.952, 6.528, 21.713], [2.794, 1.314, 19.981], [9.166, 8.281, 23.672], [5.311, 10.159, 17.918], [6.002, 3.579, 14.499], [3.908, 4.783, 23.673], [6.349, 4.779, 23.723], [3.945, 3.036, 21.713], [6.863, 4.646, 18.41], [5.204, 6.53, 23.299], [6.782, 8.361, 18.245], [2.539, 4.781, 22.197], [9.52, 3.067, 19.54], [9.459, 6.562, 19.48], [3.842, 6.478, 19.669], [6.67, 3.03, 21.909], [10.457, 6.53, 23.294], [2.739, 9.948, 18.133], [8.598, 9.202, 11.642], [3.1, 6.913, 14.256], [-0.008, 8.384, 19.587], [9.196, 3.028, 21.715], [4.17, 6.544, 16.045], [1.521, 1.382, 18.323], [7.787, 4.78, 22.198], [4.074, 9.94, 19.62], [9.199, 10.028, 21.715], [1.101, 4.78, 23.72], [0.29, 6.669, 17.84], [9.402, 10.128, 19.588], [1.1, 1.279, 23.726], [6.357, 8.281, 23.724], [6.674, 10.029, 21.906], [5.2, 3.03, 23.296], [8.044, 4.771, 20.056], [7.896, 10.069, 18.074], [6.675, 6.531, 21.912], [5.207, 10.028, 23.297], [1.424, 10.03, 21.91], [3.95, 10.026, 21.716], [2.697, 8.293, 16.262], [9.2, 6.531, 21.712], [2.879, 3.107, 17.982], [2.543, 8.281, 22.199], [2.536, 1.28, 22.199], [0.097, 1.37, 19.92], [2.811, 4.754, 20.101], [1.426, 6.532, 21.904], [1.781, 3.244, 13.332], [10.45, 3.028, 23.299], [0.209, -0.141, 18.006], [7.792, 8.28, 22.2], [1.107, 8.278, 23.722], [7.784, 6.517, 18.115], [7.929, 5.508, 15.07], [4.297, 2.823, 16.04], [1.193, 8.781, 13.971], [5.485, 2.849, 17.945], [9.547, 5.465, 13.532], [5.807, 7.869, 16.39], [7.091, 7.752, 14.465], [1.141, 5.89, 12.608], [0.245, 2.851, 17.819], [2.791, 8.226, 20.068], [2.128, 4.957, 13.999], [3.215, 4.719, 15.573], [5.008, 0.21, 13.232], [4.263, 9.152, 11.941], [5.88, 4.846, 12.38], [9.266, 7.634, 14.132], [3.639, 4.606, 12.593], [2.747, 1.152, 16.354], [5.573, 6.117, 14.359], [1.291, 4.756, 17.444], [3.903, 10.284, 16.377]]}, "notes_on_the_results": {"known_limit": "Where our DFT code holds a lanthanide's 4f shell in the core, it uses pslibrary's PAW files with an added f projector. That projector was set by agreement with VASP, so a repeat in VASP isn't wholly independent. "}, "run_times": ["melt and quench of 2 cells with the learned potential PET-MAD, 64 runs (165 atoms): 1,990 to 5,839 s each on 4 vCPUs (AMD EPYC, Intel Xeon).", "r²SCAN relaxation in our DFT code, 128 runs (165 atoms): 114 to 1,464 s each on 16 vCPUs (AMD EPYC, Intel Xeon).", "HSE06 single point in our DFT code, 4 runs (165 atoms): 517 to 882 s each on 16 vCPUs (AMD EPYC)."]}